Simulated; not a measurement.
{"title": "SiH₄(g) → SiH₃* + H*, at an adatom and the nearest rest atom (bare Ga and bare Ga) on GaN(0001)-2×2 with Ga adatoms", "sort": "dissociative adsorption", "process": "epitaxy on GaN from the vapour, or its doping, pretreatment or contamination", "equation": "SiH₄(g) → SiH₃* + H*", "surface": "GaN(0001)-2×2 with Ga adatoms: the face that ends in Ga, with one adatom over a second-layer atom (the T4 site) and one rest atom in each 2×2 unit. It is clean. The site is an adatom and the nearest rest atom (Ga and Ga), which are bare. In the equation, * marks a group on the surface.", "molecules": ["silane"], "series": [{"series": "dissociative adsorption, as the reaction changes (crystal: GaN; face: (0001)-2×2 with metal adatoms; cover of the other sites: none; at an adatom and the nearest rest atom (bare Ga and bare Ga))", "what_changes": "the reaction", "here": "SiH₄(g) → SiH₃* + H*"}, {"series": "dissociative adsorption, as the crystal changes (reaction: SiH₄(g) → SiH₃* + H*; face: (0001)-2×2 with metal adatoms; cover of the other sites: none; site: an adatom and the nearest rest atom)", "what_changes": "the crystal", "here": "GaN, at an adatom and the nearest rest atom (bare Ga and bare Ga)"}, {"series": "dissociative adsorption, as the face changes (reaction: SiH₄(g) → SiH₃* + H*; crystal: GaN; cover of the other sites: none)", "what_changes": "the face", "here": "(0001)-2×2 with metal adatoms, at an adatom and the nearest rest atom (bare Ga and bare Ga)"}], "method": {"slab": "The slab has 8 atomic layers, and was built at the bulk's r²SCAN+rVV10 lattice constants. Its lowest two layers are held, as is the underside's ending of H on three dangling bonds in four and BF₃ on the fourth. The top's reconstruction and cover were chosen, and weren't tested against others. For this record DFT relaxed all but the 45 held atoms of the slab's 120 (Ga₅₁B₃N₄₈H₉F₉), in a periodic cell of 11.01 by 11.01 Å at 120° (1.05 nm²) that is 27.5 Å high.", "dft": "Plane-wave PAW DFT in our DFT code, with a cutoff of 570 eV (around which the plane waves fade out), a 2×2 mesh of k-points shifted from Γ by 0.5 and 0.5 of a step, Gaussian smearing of 0.02 eV and a dipole correction. Each gas is one molecule in a box, at the same cutoff. Structures were converged on r²SCAN+rVV10's own forces, to 0.03 eV/Å unless a doubt says otherwise, by our optimiser, in which a learned potential only chooses the next point. Each energy is then a single point with a search for lower electronic states, magnetic ones included. The values in HSE06-D3(BJ), rev-vdW-DF2, RPBE and ωB97M-V are such single points on r²SCAN+rVV10's structures, and not those methods' own minima or saddles. RPBE has no dispersion term, so can put a state that dispersion binds, as it does a large adsorbed molecule, far too high.", "search": "Paths were searched with the potential PET-MAD (PET-MAD-S 1.6, learned from r²SCAN without spin), with D3(BJ) added. From 2 choices of reacting atoms it relaxed 112 poses with the bonds half made, tried to climb from 19 of them to saddles, and drove the bonds from 26 other starts, and found 17 paths, repeats included. The choices were of these sorts: SiH₃ goes to the Ga adatom and H to the Ga rest atom; SiH₃ goes to the Ga rest atom and H to the Ga adatom. One of the lowest paths was then tried in DFT. Each saddle has a negative curvature in DFT, and was followed down on both sides. A lower path, or another reaction altogether, may exist. Any barrier between the gas and the path's start wasn't searched for in DFT.", "zero_point_terms": "They are harmonic, from the vibrations of 13 atoms at and around the reacting bonds, with all the others held. Each is for r²SCAN+rVV10's own states, and needn't suit a method whose value is between others.", "warnings": "The optimiser's points go through the program's interface for dynamics, which can warn of a trajectory's energy whenever the search jumps to an unrelated structure. A real change of electronic state at a given structure shows against its single point, and is then listed as a doubt."}, "known_errors": ["This sort of step missed our check against measurements. Against 3 measured activation energies of hydrides' and HCl's sticking on Si(001) and Ge(001), with zero-point terms added and the lowest of our mechanisms for each, r²SCAN+rVV10 was off by 0.33 eV on average (98% of their mean size), and too low in each. On the same structures the error was 0.26 eV (77%) in HSE06-D3(BJ), 0.21 eV (62%) in rev-vdW-DF2, 0.19 eV (57%) in RPBE. An apparent activation energy of sticking is only a rough measure of the saddle's energy from the gas.", "In 94 random steps of this kind, a second search with two to four times the tries found a path more than 0.1 eV lower, or one with no barrier, in 6, where barriers averaged 1.0 eV. Six slower ones hadn't ended, and neither search can find a mechanism that wasn't among its routes.", "On our structures, mostly of non-metals, VASP's single points repeated 133 of r²SCAN+rVV10's barriers to 0.008 eV on average (1% of their mean size), and 159 reaction energies to 0.012 eV (1%). A finer k-mesh moved such values by under 0.01 eV on average (under 1%), and by 0.17 eV at most.", "Energies are electronic ones, extrapolated to no smearing, with no zero-point, thermal or entropy terms and no spin–orbit coupling. They hold for this slab and coverage, and the slab's size wasn't varied for this case."], "doubts": ["Some of these results are doubtful; see the notes after them."], "reacting_bonds": {"site_and_mechanism": "SiH₃ goes to the Ga adatom and H to the Ga rest atom", "bonds_to_form": ["Si121–Ga119", "H122–Ga3"], "bonds_to_break": ["Si121–H122"]}, "outcome": "Two saddles were found on the path.", "values": [{"quantity": "barrier", "definition": "The energy of saddle 1 less that of the path's start. It's the path's largest rise from a minimum to a later saddle.", "eV": {"r²SCAN+rVV10": 0.32, "HSE06-D3(BJ)": 0.31, "rev-vdW-DF2": 0.32, "RPBE": 0.29, "ωB97M-V": 0.45}, "agreement": "The slab's 4 methods with dispersion span 0.14 eV, or 44% of r²SCAN+rVV10's value.", "zero_point_term_to_add_eV": {"r²SCAN+rVV10": -0.03}}, {"quantity": "saddle's energy from the gas", "definition": "The energy of saddle 1 less that of the reactants apart. It's negative where the saddle lies below the gas's level.", "eV": {"r²SCAN+rVV10": -0.25, "HSE06-D3(BJ)": -0.35, "rev-vdW-DF2": -0.11, "RPBE": 0.4, "ωB97M-V": -0.13}, "agreement": "The slab's 4 methods with dispersion agree on the sign, and span 0.24 eV, or 96% of r²SCAN+rVV10's value. RPBE, without dispersion, has the opposite sign to r²SCAN+rVV10.", "zero_point_term_to_add_eV": {"r²SCAN+rVV10": 0.01}}, {"quantity": "reverse barrier, with further reactions", "definition": "The energy of saddle 1 less that of the path's end. It's the largest such rise on the way back from the path's end. It isn't that of the equation as written, since other bonds have changed too (in the path's end, Ga119–H124 formed).", "eV": {"r²SCAN+rVV10": 1.13, "HSE06-D3(BJ)": 1.2, "rev-vdW-DF2": 1.06, "RPBE": 0.98, "ωB97M-V": 1.34}, "agreement": "The slab's 4 methods with dispersion span 0.28 eV, or 25% of r²SCAN+rVV10's value.", "zero_point_term_to_add_eV": {"r²SCAN+rVV10": 0.0}}, {"quantity": "largest rise", "definition": "Each method's own largest rise from one state to a later one, between the reactants and the products, among the states that it calculated. In r²SCAN+rVV10 it's from the path's start to saddle 1.", "eV": {"r²SCAN+rVV10": 0.32, "HSE06-D3(BJ)": 0.31, "rev-vdW-DF2": 0.32, "RPBE": 0.4, "ωB97M-V": 0.45}, "agreement": "The slab's 4 methods with dispersion span 0.14 eV, or 44% of r²SCAN+rVV10's value.", "zero_point_term_to_add_eV": {"r²SCAN+rVV10": -0.03}}, {"quantity": "adsorption energy", "definition": "The energy of the path's start less that of the reactants apart. It's negative where the gas binds, before it reacts. Only places near the reacting sites were searched.", "eV": {"r²SCAN+rVV10": -0.57, "HSE06-D3(BJ)": -0.66, "rev-vdW-DF2": -0.44, "RPBE": 0.11, "ωB97M-V": -0.58}, "agreement": "The slab's 4 methods with dispersion agree on the sign, and span 0.22 eV, or 39% of r²SCAN+rVV10's value. RPBE, without dispersion, has the opposite sign to r²SCAN+rVV10.", "zero_point_term_to_add_eV": {"r²SCAN+rVV10": 0.03}}, {"quantity": "reaction energy, with further reactions", "definition": "The energy of the path's end less that of the reactants apart. It's negative where the step releases energy. The product is the minimum in which this path ends, and may not be the lowest. It isn't that of the equation as written, since other bonds have changed too (in the path's end, Ga119–H124 formed).", "eV": {"r²SCAN+rVV10": -1.38, "HSE06-D3(BJ)": -1.55, "rev-vdW-DF2": -1.18, "RPBE": -0.57, "ωB97M-V": -1.47}, "agreement": "The slab's 4 methods with dispersion agree on the sign, and span 0.37 eV, or 27% of r²SCAN+rVV10's value. RPBE, without dispersion, has the same sign as r²SCAN+rVV10.", "zero_point_term_to_add_eV": {"r²SCAN+rVV10": 0.01}}, {"quantity": "reaction energy to the lowest product found", "definition": "The same equation's energy, to the lowest product of a separate search over sites and conformers, which a learned potential proposed and DFT relaxed. No path to that product was calculated. This case's series take this value. Its route or site, before it relaxed: SiH₃ goes to the Ga rest atom and H to the Ga adatom. In it Ga3 is bonded to N15, N17, N13 and Si121; Ga119 is bonded to H122, Ga4, Ga6 and Ga1; Si121 is bonded to H124, H123, H125 and Ga3; H122 is bonded to Ga1 and Ga119.", "eV": {"r²SCAN+rVV10": -1.5, "HSE06-D3(BJ)": -1.7, "rev-vdW-DF2": -1.31, "RPBE": -0.7}, "agreement": "The slab's 3 methods with dispersion agree on the sign, and span 0.39 eV, or 26% of r²SCAN+rVV10's value. RPBE, without dispersion, has the same sign as r²SCAN+rVV10."}], "rate_constants": {"about": "log₁₀ of rates in s⁻¹ over one saddle at one site, by harmonic transition-state theory. Each takes its method's energies, and r²SCAN+rVV10's quantum vibrations of the atoms that the zero-point terms cover, with those under 50 cm⁻¹ raised to that. The spread is that of the methods with dispersion. It isn't the whole error, since tunnelling, other paths, anharmonic motion and the other atoms' entropy are left out. None is given where a barrier is too low for the theory, or from a molecule that the method binds by under 3kT. They haven't been checked against measurements, and aren't rates of growth or etching.", "tables": [{"of": "From the gas over saddle 1. It's for a free site and an ideal gas at 1 Torr, and holds while adsorbed molecules mostly desorb again. None is given where they would mostly fill the site.", "rates": [{"celsius": 700, "log10_per_second": {"r²SCAN+rVV10": 4.0, "HSE06-D3(BJ)": 4.5, "rev-vdW-DF2": 3.3, "RPBE": 0.6, "ωB97M-V": 3.4}, "spread_in_decades": 1.2}, {"celsius": 900, "log10_per_second": {"r²SCAN+rVV10": 3.9, "HSE06-D3(BJ)": 4.3, "rev-vdW-DF2": 3.3, "RPBE": 1.1, "ωB97M-V": 3.4}, "spread_in_decades": 1.0}, {"celsius": 1100, "log10_per_second": {"r²SCAN+rVV10": 3.8, "HSE06-D3(BJ)": 4.2, "rev-vdW-DF2": 3.3, "RPBE": 1.4, "ωB97M-V": 3.4}, "spread_in_decades": 0.9}]}, {"of": "From the path's start over saddle 1. The molecule can desorb instead, so this doesn't rank gases by how readily they react.", "rates": [{"celsius": 700, "log10_per_second": {"r²SCAN+rVV10": 10.4, "HSE06-D3(BJ)": 10.5, "rev-vdW-DF2": 10.4, "RPBE": null, "ωB97M-V": 9.7}, "spread_in_decades": 0.8}, {"celsius": 900, "log10_per_second": {"r²SCAN+rVV10": 10.7, "HSE06-D3(BJ)": 10.7, "rev-vdW-DF2": 10.6, "RPBE": null, "ωB97M-V": 10.1}, "spread_in_decades": 0.6}, {"celsius": 1100, "log10_per_second": {"r²SCAN+rVV10": 10.9, "HSE06-D3(BJ)": 10.9, "rev-vdW-DF2": 10.8, "RPBE": null, "ωB97M-V": 10.4}, "spread_in_decades": 0.5}]}]}, "states": {"about": "All of these are r²SCAN+rVV10's, unless a key names another method. An atom's number is its place in the cell, and a bonded neighbour is any atom within about 1.3 times the sum of the covalent radii, which at a saddle can be a mere contact. Energies count from the surface before the step, with any arriving gas far away. An imaginary wavenumber is from DFT's curvature along a direction that the optimiser's model gave, so its size is a lower limit. Stiff vibrations are the harmonic ones above 1300 cm⁻¹, of the atoms around the reacting bonds alone. A slab's gap and edges are those of the whole thin slab at its k-points, surface states and underside included, so they aren't the material's own. Those points omit Γ, so they can overstate even the slab's gap, and serve only to compare states. Where a molecule has no bound empty level, its LUMO is a state of its box. The dipole is the whole cell's, and is positive where its positive end is on top.", "in_order": [{"state": "the surface before the step", "is": "a minimum", "bonded_neighbours_Å": {"Ga3": "N17 1.89, N13 1.89, N15 1.89", "Ga119": "Ga4 2.45, Ga6 2.45, Ga1 2.45"}, "bader_charges_e": {"Ga3": 1.59, "Ga119": 0.02}, "gap_eV": {"r²SCAN+rVV10": 1.21, "HSE06-D3(BJ)": 1.7}, "band_edges_from_the_vacuum_eV": {"r²SCAN+rVV10": {"highest_filled": -4.92, "lowest_empty": -3.71}, "HSE06-D3(BJ)": {"highest_filled": -5.01, "lowest_empty": -3.32}}, "dipole_e_Å": 1.11}, {"state": "the arriving gas", "is": "a molecule of SiH₄", "lengths_Å": {"Si121–H122": 1.48}, "stiff_vibrations_per_cm": [2237, 2242, 2242, 2243], "bonded_neighbours_Å": {"Si121": "H124 1.48, H123 1.48, H122 1.48, H125 1.48", "H122": "Si121 1.48"}, "bader_charges_e": {"Si121": 2.77, "H122": -0.69}, "homo_lumo_gap_eV": {"r²SCAN+rVV10": 8.8, "HSE06-D3(BJ)": 9.0}}, {"state": "the path's start", "is": "a minimum", "energy_eV": -0.57, "lengths_Å": {"Si121–Ga119": 3.94, "H122–Ga3": 1.86, "Si121–H122": 1.51}, "stiff_vibrations_per_cm": [2149, 2245, 2264, 2270], "bonded_neighbours_Å": {"Ga3": "H122 1.86, N17 1.90, N13 1.90, N15 1.90", "Ga119": "Ga4 2.44, Ga1 2.45, Ga6 2.46", "Si121": "H125 1.48, H123 1.48, H124 1.48, H122 1.51", "H122": "Si121 1.51, Ga3 1.86"}, "bader_charges_e": {"Ga3": 1.61, "Ga119": -0.01, "Si121": 2.75, "H122": -0.7, "sum over the atoms from the gas": -0.01}, "gap_eV": {"r²SCAN+rVV10": 1.21, "HSE06-D3(BJ)": 1.71}, "dipole_e_Å": 1.31}, {"state": "saddle 1", "is": "a saddle", "energy_eV": -0.25, "lengths_Å": {"Si121–Ga119": 2.87, "H122–Ga3": 1.86, "Si121–H122": 1.56}, "angles_deg": {"H122–Si121–Ga119": 88, "Si121–H122–Ga3": 162}, "imaginary_wavenumber_per_cm": 200, "stiff_vibrations_per_cm": [1827, 1943, 2186, 2267], "bonded_neighbours_Å": {"Ga3": "H122 1.86, N15 1.91, N17 1.91, N13 1.91", "Ga119": "Ga1 2.43, Ga6 2.47, Ga4 2.50, Si121 2.87", "Si121": "H125 1.47, H123 1.49, H124 1.52, H122 1.56, Ga119 2.87", "H122": "Si121 1.56, Ga3 1.86"}, "bader_charges_e": {"Ga3": 1.58, "Ga119": -0.03, "Si121": 2.66, "H122": -0.68, "sum over the atoms from the gas": -0.09}, "gap_eV": {"r²SCAN+rVV10": 1.24, "HSE06-D3(BJ)": 1.72}, "dipole_e_Å": 1.24}, {"state": "intermediate 1", "is": "a minimum", "energy_eV": -0.9, "lengths_Å": {"Si121–Ga119": 2.47, "H122–Ga3": 1.7, "Si121–H122": 1.68}, "stiff_vibrations_per_cm": [1598, 1685, 2175, 2183], "bonded_neighbours_Å": {"Ga3": "H122 1.70, N15 1.93, N17 1.93, N13 1.94", "Ga119": "H124 1.64, Ga4 2.44, Ga1 2.52, Si121 2.47", "Si121": "H123 1.49, H125 1.49, H122 1.68, Ga119 2.47, Ga6 2.82", "H122": "Si121 1.68, Ga3 1.70"}, "bader_charges_e": {"Ga3": 1.58, "Ga119": 0.18, "Si121": 1.8, "H122": -0.6, "sum over the atoms from the gas": -0.59}, "gap_eV": {"r²SCAN+rVV10": 1.32, "HSE06-D3(BJ)": 1.81}, "dipole_e_Å": 1.14, "other_bonds_since_the_reactants": "Ga6–Si121 and Ga119–H124 formed, and Si121–H124 parted"}, {"state": "saddle 2", "is": "a saddle", "energy_eV": -0.82, "lengths_Å": {"Si121–Ga119": 2.51, "H122–Ga3": 1.59, "Si121–H122": 2.12}, "angles_deg": {"H122–Si121–Ga119": 119, "Si121–H122–Ga3": 124}, "imaginary_wavenumber_per_cm": 129, "stiff_vibrations_per_cm": [1416, 1799, 2164, 2206], "bonded_neighbours_Å": {"Ga3": "H122 1.59, N15 1.95, N17 1.96, N13 1.97", "Ga119": "H124 1.79, Ga4 2.43, Ga1 2.52, Si121 2.51", "Si121": "H123 1.48, H125 1.49, H124 1.66, Ga119 2.51, Ga6 2.65", "H122": "Ga3 1.59"}, "bader_charges_e": {"Ga3": 1.53, "Ga119": 0.2, "Si121": 1.74, "H122": -0.44, "sum over the atoms from the gas": -0.65}, "gap_eV": {"r²SCAN+rVV10": 1.28, "HSE06-D3(BJ)": 1.77}, "dipole_e_Å": 1.22, "other_bonds_since_the_reactants": "Ga6–Si121 and Ga119–H124 formed, and Ga6–Ga119 parted"}, {"state": "the path's end", "is": "a minimum", "energy_eV": -1.38, "lengths_Å": {"Si121–Ga119": 2.72, "H122–Ga3": 1.56, "Si121–H122": 3.49}, "stiff_vibrations_per_cm": [1777, 1942, 2198, 2225], "bonded_neighbours_Å": {"Ga3": "H122 1.56, N15 1.97, N17 1.99, N13 1.99", "Ga119": "H124 1.91, Ga1 2.46, Ga4 2.46, Si121 2.72", "Si121": "H123 1.48, H125 1.49, H124 1.56, Ga6 2.48, Ga119 2.72", "H122": "Ga3 1.56"}, "bader_charges_e": {"Ga3": 1.49, "Ga119": 0.21, "Si121": 1.76, "H122": -0.4, "sum over the atoms from the gas": -0.65}, "gap_eV": {"r²SCAN+rVV10": 1.23, "HSE06-D3(BJ)": 1.69}, "dipole_e_Å": 1.28, "other_bonds_since_the_reactants": "Ga6–Si121 and Ga119–H124 formed, and Ga6–Ga119 parted"}]}, "structures": {"about": "Positions in Å of the reacting groups and the atoms that hold them, with the vacuum along +z. The slab is periodic in its plane, so two bonded atoms may be printed a cell apart. The minima and saddles are r²SCAN+rVV10's.", "the path's start": "Ga1 3.68 0.02 16.54; Ga3 0.92 1.59 16.21; Ga4 6.40 1.59 16.54; Ga6 3.68 3.15 16.54; N13 1.85 -0.02 15.80; N15 -0.94 1.59 15.79; N17 1.85 3.20 15.80; Ga119 4.60 1.58 18.19; Si121 0.91 1.62 19.58; H122 0.90 1.58 18.07; H123 -0.50 1.50 20.01; H124 1.73 0.47 20.02; H125 1.50 2.91 19.96", "saddle 1": "Ga1 3.67 0.02 16.53; Ga3 0.91 1.59 16.26; Ga4 6.36 1.60 16.48; Ga6 3.67 3.13 16.53; N13 1.84 -0.01 15.79; N15 -0.94 1.59 15.81; N17 1.84 3.19 15.79; Ga119 4.55 1.55 18.21; Si121 1.99 1.94 19.44; H122 1.34 1.59 18.07; H123 1.05 1.14 20.29; H124 3.35 1.54 20.00; H125 1.80 3.39 19.63", "saddle 2": "Ga1 3.68 0.01 16.47; Ga3 0.90 1.62 16.46; Ga4 6.41 1.63 16.45; Ga6 3.63 3.08 16.46; N13 1.85 0.01 15.83; N15 -0.93 1.59 15.80; N17 1.83 3.20 15.75; Ga119 5.00 1.07 18.34; Si121 2.93 2.39 18.92; H122 1.09 1.87 18.02; H123 2.29 1.32 19.72; H124 4.41 2.16 19.64; H125 2.62 3.69 19.57", "the path's end": "Ga1 3.62 0.00 16.43; Ga3 0.91 1.59 16.55; Ga4 6.41 1.61 16.48; Ga6 3.66 3.16 16.44; N13 1.82 0.00 15.80; N15 -0.92 1.59 15.81; N17 1.84 3.18 15.80; Ga119 4.88 0.98 18.30; Si121 3.87 3.44 18.90; H122 1.01 1.60 18.10; H123 2.61 3.80 19.59; H124 4.24 2.13 19.68; H125 4.98 4.34 19.31"}, "notes_on_the_results": {"doubts": ["At the path's end one of a fragment's own H atoms bridges to its site. The equation's product has no such bridge, and the way on to it wasn't calculated.", "By intermediate 1, Ga6–Si121 and Ga119–H124 formed, and Si121–H124 parted too. The equation doesn't show that, and the energies include it."]}, "run_times": ["relaxations with the learned potential PET-MAD and D3(BJ) (120 atoms): 30 s on 8 vCPUs (Intel Xeon).", "search for the step's paths with the learned potential PET-MAD and D3(BJ) (125 atoms): 6,601 s on 16 vCPUs (AMD EPYC).", "r²SCAN+rVV10 relaxation in our DFT code, with the learned potential PET-MAD choosing the steps, 7 runs (120 to 125 atoms): 118 to 227 s each on 16 vCPUs (AMD EPYC, Intel Xeon).", "r²SCAN+rVV10 single point in our DFT code, with a search for lower electronic states, 12 runs (120 to 125 atoms): 280 to 419 s each on 16 vCPUs (AMD EPYC, Intel Xeon).", "r²SCAN+rVV10 relaxation of a molecule in our DFT code, with the learned potential PET-MAD choosing the steps (5 atoms): 28 s on 8 vCPUs (AMD EPYC).", "r²SCAN+rVV10 single point of a molecule in our DFT code, with a search for lower electronic states (5 atoms): 20 s on 8 vCPUs (AMD EPYC).", "r²SCAN+rVV10 search for saddles and their ends in our DFT code, with the learned potential PET-MAD choosing the steps (125 atoms): 2,525 s on 16 vCPUs (AMD EPYC).", "rev-vdW-DF2 single point of a molecule in our DFT code, with a search for lower electronic states (5 atoms): 18 s on 8 vCPUs (AMD EPYC).", "RPBE single point of a molecule in our DFT code, with a search for lower electronic states (5 atoms): 10 s on 8 vCPUs (AMD EPYC).", "HSE06-D3(BJ) single point of a molecule in our DFT code, with a search for lower electronic states (5 atoms): 21 s on 8 vCPUs (AMD EPYC).", "ωB97M-V single point of a molecule in our DFT code, with a search for lower electronic states (5 atoms): 58 s on 8 vCPUs (AMD EPYC).", "rev-vdW-DF2 single point in our DFT code, with a search for lower electronic states, 2 runs (120 to 125 atoms): 223 to 257 s each on 16 vCPUs (AMD EPYC).", "RPBE single point in our DFT code, with a search for lower electronic states, 2 runs (120 to 125 atoms): 188 to 200 s each on 16 vCPUs (AMD EPYC).", "HSE06-D3(BJ) single point in our DFT code, with a search for lower electronic states, 2 runs (120 to 125 atoms): 27 to 36 s each on one H200.", "ωB97M-V single point in our DFT code, with a search for lower electronic states (120 atoms): 63 s on one H200.", "rev-vdW-DF2 single points on 5 structures in our DFT code, with a search for lower electronic states (125 atoms): 730 s on 16 vCPUs (AMD EPYC).", "RPBE single points on 5 structures in our DFT code, with a search for lower electronic states (125 atoms): 763 s on 16 vCPUs (AMD EPYC).", "HSE06-D3(BJ) single points on 5 structures in our DFT code, with a search for lower electronic states (125 atoms): 122 s on one H200.", "ωB97M-V single points on 5 structures in our DFT code, with a search for lower electronic states (125 atoms): 284 s on one H200.", "r²SCAN+rVV10 force constants by finite differences in our DFT code, 6 runs (120 to 125 atoms): 1,064 to 2,085 s each on 16 vCPUs (AMD EPYC, Intel Xeon).", "r²SCAN+rVV10 force constants by finite differences in our DFT code (5 atoms): 80 s on 8 vCPUs (AMD EPYC).", "search for the lowest product with the learned potential PET-MAD and D3(BJ) (125 atoms): 257 s on 16 vCPUs (Intel Xeon)."]}